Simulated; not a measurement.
{"material": "V on CdS(0001)", "family": "semiconductors under one contact", "design": {"semiconductor": "CdS", "face": "(0001)", "contact": "V"}, "name": "V on CdS(0001)", "semiconductor": "CdS", "semiconductor_face": "(0001)", "contact": "V", "contact_structure": "bcc", "contact_space_group": "Im-3m", "spin": "none, so any magnetic order is left out", "terminating_element": null, "segregated_element": null, "method": "Periodic cells of alternating semiconductor and contact, each with two interfaces and its own orientation of the contact, which takes the strain. The learned potential PET-MAD chose each cell's endings and arrangement. Our DFT code then relaxed all but the semiconductor's middle in r²SCAN (PAW, 480 eV). A barrier joins r²SCAN's Fermi level to the bulk's HSE06 band edges through the electrostatic potential in that middle, with spin–orbit coupling in the valence edge. It is the named face's, and the interface energy is the mean of that face's and the opposite one's. The interface energy is against the bulk semiconductor and the strained contact, whose strain energy is the learned potential's, at the chemical potentials given, which are in the middle of any range that is left free, and against the pure element for any added atoms. That with no reservoir has each cell at the potentials that favour it least, of those that the two crystals allow. A relaxation has settled once its forces are under 0.12 eV/Å and the next step promises under 0.03 eV, or once they are under 0.35 eV/Å and two steps have gained under 0.03 eV.", "check_against_measurements": {"summary": "The calculated electron barriers were compared with 84 published values, for cleanly laid metals and a few silicides on 16 semiconductors, and their difference between two semiconductors under one contact was 0.42 eV off (root mean square), or 0.38 eV without two partly finished cases. Diamond, SiC, GaN and ZnO were then set aside, as their barriers had been 0.6 to 1.2 eV off in separate checks of changing the contact, and on the other eleven it was 0.30 eV off, against 0.58 eV for predicting none, with barriers that were 0.16 eV too low on average, and nearly 0.4 eV on ZnS, ZnTe and CdTe. The difference between two contacts on one III–V crystal was worse than predicting none, and so was that between two nitrides or other such compounds on Si or Ge. On Ge, counting a later comparison, six of the seven contacts that were calculated under 0.35 eV measure 0.49 to 0.60. The ordered alloys, InAs, GaSb, AlSb, AlP, BP, BAs, BeTe, CdSe, the polar faces of CdS, compound contacts on any of these but Si and Ge, hole barriers, interface energies and the effect of changing the face are unchecked.", "properties": {"electron barrier": {"bar": "missed, with an error in a change of 0.42 eV, against a bar of 0.40 and 1.50 for predicting no change, once two partly finished cases are counted", "least_change_taken_as_resolved": "0.45 eV"}}, "failed": {"a barrier's change between two contacts on one III–V crystal": "an error in a change of 0.22 eV, against a bar of 0.40 and 0.17 for predicting no change", "a barrier's change between two nitrides or other such compounds on Si or Ge": "an error in a change of 0.36 eV, against a bar of 0.40 and 0.26 for predicting no change"}}, "notes": ["on this polar face the barrier is rough, as the potential's slope in the semiconductor's middle is followed in a straight line to the face", "every interface is clean and at 0 K; the search lets the outer 3 to 4 Å of each crystal mix, which for a reactive metal can take up most or all of the contact, as that may be only 11 Å thick", "the search is short and can miss the lowest arrangement, and the barriers have no image lowering or band bending", "the k-mesh is shifted to leave out the zone's centre, so states at a band's very edge aren't sampled; a negative barrier means that the Fermi level lies in the band, and its size is rough", "VASP supplied the band edges' small steps from the k-mesh to the true extrema, and the spin–orbit shift", "the search could add or remove outer atoms, so the element that meets the contact needn't be the one that usually ends this face"], "caution": "Some of these results are doubtful; see the notes after them.", "electron_barrier_eV": -0.01, "hole_barrier_eV": 2.17, "hse06_band_gap_eV": 2.16, "interface_energy_J_per_m2": -0.54, "interface_energy_with_no_reservoir_J_per_m2": 0.17, "values_are": "means over the cells", "cells_without_a_result": 0, "barrier_standard_error_eV": 0.13, "barrier_standard_error_is": "from these cells' scatter", "chemical_potentials_against_the_elements_eV": {"Cd": -0.81, "S": -0.81, "V": 0.0}, "cells": [{"contact_face": "(100)", "contact_strains_percent": [2.8, -1.1], "area_angstrom2": 90.4, "formula": "Cd42S51V88", "electron_barrier_eV": -0.31, "hole_barrier_eV": 2.47, "interface_energy_J_per_m2": -0.51, "rough_electron_barrier_at_the_opposite_face_eV": 0.06, "k_mesh": [4, 4, 1], "largest_force_eV_per_angstrom": 0.062, "relaxation_settled": true, "thickest_mixed_layer_angstrom": 0.9, "contact_atoms": 88, "contact_atoms_over_3.6_angstrom_from_the_semiconductors": 51, "structure_from_the_learned_potential": {"lattice_angstrom": [[-8.341, 0.0, 0.0], [2.085, -10.835, 0.0], [3.837, -0.21, 38.002]], "species": ["V", "V", "V", "V", "V", "V", "V", "V", "V", "V", "V", "V", "V", "V", "V", "V", "V", "V", "V", "V", "S", "S", "V", "V", "V", "V", "V", "V", "V", "V", "S", "S", "S", "S", "S", "S", "Cd", "Cd", "Cd", "Cd", "Cd", "Cd", "S", "S", "S", "S", "S", "S", "Cd", "Cd", "Cd", "Cd", "Cd", "Cd", "S", "S", "S", "S", "S", "S", "Cd", "Cd", "Cd", "Cd", "Cd", "Cd", "S", "S", "S", "S", "S", "S", "Cd", "Cd", "Cd", "Cd", "Cd", "Cd", "S", "S", "S", "S", "S", "S", "Cd", "Cd", "Cd", "Cd", "Cd", "Cd", "S", "S", "S", "S", "S", "S", "Cd", "Cd", "Cd", "Cd", "Cd", "Cd", "S", "S", "S", "S", "S", "S", "Cd", "Cd", "Cd", "Cd", "Cd", "Cd", "S", "S", "S", "S", "S", "S", "S", "V", "V", "V", "V", "V", "V", "V", "V", "V", "V", "V", "V", "V", "V", "V", "V", "V", "V", "V", "V", "V", "V", "V", "V", "V", "V", "V", "V", "V", "V", "V", "V", "V", "V", "V", "V", "V", "V", "V", "V", "V", "V", "V", "V", "V", "V", "V", "V", "V", "V", "V", "V", "V", "V", "V", "V", "V", "V", "V", "V"], "cartesian_positions_angstrom": [[0.427, -6.666, -16.763], [-1.719, -4.445, -16.734], [-1.679, -8.876, -16.686], [-3.861, -6.654, -16.674], [-1.651, -0.178, -16.606], [-3.8, -2.29, -16.6], [-5.852, -0.136, -16.57], [-5.825, -8.834, -16.589], [-5.958, -4.477, -16.538], [0.386, -2.313, -16.505], [-1.765, -6.658, -15.434], [-3.922, -4.434, -15.244], [-3.716, -8.746, -15.173], [0.517, -8.864, -15.17], [-5.874, -2.275, -15.112], [-1.655, -2.354, -15.067], [-3.714, -0.101, -15.068], [-7.877, -0.118, -15.047], [-5.872, -6.611, -15.021], [0.355, -4.483, -14.874], [0.221, -6.748, -14.372], [-1.914, -4.647, -14.308], [-1.62, -0.106, -13.743], [-3.734, -2.175, -13.733], [-1.451, -8.566, -13.756], [-5.76, -0.013, -13.673], [-3.541, -6.482, -13.636], [-5.69, -8.732, -13.589], [0.454, -2.248, -13.504], [-5.69, -4.348, -13.425], [-3.516, -8.75, -12.734], [-5.754, -2.068, -12.663], [-5.637, -6.562, -12.631], [-1.682, -2.079, -12.581], [0.542, -9.037, -12.484], [0.498, -4.325, -12.435], [-3.714, 0.003, -11.613], [-0.82, -6.502, -11.574], [-7.867, -0.045, -11.56], [-3.094, -4.138, -11.544], [-3.548, -6.794, -10.805], [-5.827, -4.09, -10.689], [-1.996, -10.823, -9.098], [-0.02, -7.164, -9.106], [-8.318, 0.001, -9.053], [-2.143, -3.611, -9.064], [-4.187, -7.286, -8.54], [-6.337, -3.566, -8.412], [-2.048, -1.254, -8.071], [-6.412, -8.465, -8.06], [-6.205, -1.033, -8.042], [-1.943, -8.467, -8.026], [-0.183, -4.867, -8.016], [-4.092, -4.768, -7.961], [-6.256, -8.427, -5.5], [0.0, -4.816, -5.5], [-2.085, -8.427, -5.5], [-4.17, -4.816, -5.5], [-6.256, -1.204, -5.5], [-2.085, -1.204, -5.5], [-4.17, -7.223, -4.666], [-6.256, -3.612, -4.666], [0.0, -7.223, -4.666], [-2.085, -3.612, -4.666], [-2.085, -10.835, -4.666], [0.0, 0.0, -4.666], [-4.17, -7.223, -2.112], [-6.256, -3.612, -2.112], [0.0, -7.223, -2.112], [-2.085, -3.612, -2.112], [-2.085, -10.835, -2.112], [0.0, 0.0, -2.112], [-6.256, -8.427, -1.277], [0.0, -4.816, -1.277], [-2.085, -8.427, -1.277], [-4.17, -4.816, -1.277], [-6.256, -1.204, -1.277], [-2.085, -1.204, -1.277], [-6.256, -8.427, 1.277], [0.0, -4.816, 1.277], [-2.085, -8.427, 1.277], [-4.17, -4.816, 1.277], [-6.256, -1.204, 1.277], [-2.085, -1.204, 1.277], [-4.17, -7.223, 2.112], [-6.256, -3.612, 2.112], [0.0, -7.223, 2.112], [-2.085, -3.612, 2.112], [-2.085, -10.835, 2.112], [0.0, 0.0, 2.112], [-4.17, -7.223, 4.666], [-6.256, -3.612, 4.666], [0.0, -7.223, 4.666], [-2.085, -3.612, 4.666], [-2.085, -10.835, 4.666], [0.0, 0.0, 4.666], [-6.256, -8.427, 5.5], [0.0, -4.816, 5.5], [-2.085, -8.427, 5.5], [-4.17, -4.816, 5.5], [-6.256, -1.204, 5.5], [-2.085, -1.204, 5.5], [-6.254, -1.22, 8.041], [-2.077, -1.203, 8.041], [-6.207, -8.388, 8.089], [-2.131, -8.396, 8.092], [-4.161, -4.858, 8.151], [0.002, -4.882, 8.147], [-6.249, -10.804, 8.693], [-4.169, 0.019, 8.694], [-2.074, -3.615, 8.787], [-6.257, -3.628, 8.789], [-4.166, -7.225, 9.11], [-0.001, -7.314, 8.946], [0.029, -9.006, 11.321], [-8.222, -0.325, 11.348], [-4.231, -0.318, 11.349], [-2.057, -2.705, 11.368], [-6.225, -2.782, 11.382], [-6.147, -6.783, 11.406], [-2.121, -6.751, 11.404], [-2.056, -0.37, 12.306], [-6.168, -9.019, 12.362], [-2.114, -9.006, 12.361], [0.035, -6.878, 12.398], [0.028, -2.527, 12.444], [-4.139, -2.515, 12.447], [-6.226, -0.45, 12.478], [-2.065, -4.708, 12.528], [-6.214, -4.755, 12.54], [-4.134, -6.855, 12.524], [0.031, -9.045, 13.818], [0.028, -4.72, 13.872], [-4.136, -9.047, 13.854], [-8.317, -0.377, 13.884], [-4.132, -0.373, 13.885], [-4.132, -4.715, 13.894], [-2.054, -2.538, 13.916], [-6.225, -2.555, 13.932], [-2.042, -6.889, 13.923], [-6.229, -6.901, 13.931], [-2.052, -0.368, 15.32], [-6.222, -9.065, 15.33], [-2.05, -9.064, 15.328], [0.031, -6.9, 15.351], [0.026, -2.544, 15.374], [-6.222, -0.392, 15.366], [-4.13, -2.539, 15.378], [-6.224, -4.715, 15.389], [-2.047, -4.714, 15.388], [-4.13, -6.89, 15.382], [-6.215, -2.54, 16.916], [-4.126, -9.064, 16.873], [-8.309, -0.384, 16.887], [-2.05, -2.534, 16.914], [-4.123, -4.705, 16.902], [-6.223, -6.895, 16.886], [0.036, -9.061, 16.867], [-4.124, -0.386, 16.893], [0.029, -4.71, 16.899], [-2.038, -6.894, 16.889], [-6.202, -0.381, 18.396], [-4.109, -6.878, 18.35], [-6.21, -9.059, 18.351], [-2.045, -0.377, 18.388], [-4.122, -2.55, 18.414], [-6.209, -4.699, 18.355], [0.025, -6.878, 18.351], [-2.035, -9.059, 18.366], [0.033, -2.538, 18.395], [-2.057, -4.707, 18.395], [-4.09, -9.056, 19.839], [-4.113, -4.694, 19.915], [-6.221, -6.87, 19.783], [0.042, -9.048, 19.852], [-4.094, -0.384, 19.896], [-6.2, -2.543, 19.901], [0.0, -4.687, 19.86], [-2.03, -6.876, 19.891], [-8.29, -0.378, 19.882], [-2.057, -2.53, 19.909]]}, "structure_relaxed_in_r2scan": {"lattice_angstrom": [[-8.341, 0.0, 0.0], [2.085, -10.835, 0.0], [3.852, -0.204, 37.902]], "species": ["V", "V", "V", "V", "V", "V", "V", "V", "V", "V", "V", "V", "V", "V", "V", "V", "V", "V", "V", "V", "S", "S", "V", "V", "V", "V", "V", "V", "V", "V", "S", "S", "S", "S", "S", "S", "Cd", "Cd", "Cd", "Cd", "Cd", "Cd", "S", "S", "S", "S", "S", "S", "Cd", "Cd", "Cd", "Cd", "Cd", "Cd", "S", "S", "S", "S", "S", "S", "Cd", "Cd", "Cd", "Cd", "Cd", "Cd", "S", "S", "S", "S", "S", "S", "Cd", "Cd", "Cd", "Cd", "Cd", "Cd", "S", "S", "S", "S", "S", "S", "Cd", "Cd", "Cd", "Cd", "Cd", "Cd", "S", "S", "S", "S", "S", "S", "Cd", "Cd", "Cd", "Cd", "Cd", "Cd", "S", "S", "S", "S", "S", "S", "Cd", "Cd", "Cd", "Cd", "Cd", "Cd", "S", "S", "S", "S", "S", "S", "S", "V", "V", "V", "V", "V", "V", "V", "V", "V", "V", "V", "V", "V", "V", "V", "V", "V", "V", "V", "V", "V", "V", "V", "V", "V", "V", "V", "V", "V", "V", "V", "V", "V", "V", "V", "V", "V", "V", "V", "V", "V", "V", "V", "V", "V", "V", "V", "V", "V", "V", "V", "V", "V", "V", "V", "V", "V", "V", "V", "V"], "cartesian_positions_angstrom": [[0.396, -6.676, -16.765], [-1.733, -4.471, -16.727], [-1.713, -8.911, -16.682], [-3.862, -6.694, -16.69], [-1.686, -0.205, -16.608], [-3.818, -2.316, -16.577], [-5.898, -0.182, -16.571], [-5.858, -8.857, -16.621], [-5.946, -4.497, -16.55], [0.367, -2.355, -16.504], [-1.75, -6.693, -15.41], [-3.917, -4.47, -15.225], [-3.729, -8.788, -15.17], [0.496, -8.879, -15.21], [-5.891, -2.293, -15.116], [-1.682, -2.375, -15.077], [-3.745, -0.119, -15.134], [-7.921, -0.146, -15.106], [-5.865, -6.644, -15.064], [0.349, -4.521, -14.926], [0.257, -6.77, -14.379], [-1.91, -4.667, -14.309], [-1.585, -0.093, -13.776], [-3.768, -2.098, -13.757], [-1.46, -8.564, -13.796], [-5.8, -0.02, -13.67], [-3.549, -6.551, -13.704], [-5.666, -8.731, -13.65], [0.434, -2.251, -13.55], [-5.699, -4.338, -13.467], [-3.489, -8.75, -12.71], [-5.774, -2.091, -12.655], [-5.616, -6.545, -12.66], [-1.701, -2.064, -12.597], [0.558, -9.053, -12.473], [0.477, -4.333, -12.462], [-3.713, 0.025, -11.696], [-0.856, -6.496, -11.65], [-7.825, -0.016, -11.594], [-3.162, -4.115, -11.668], [-3.539, -6.703, -10.815], [-5.806, -4.159, -10.698], [-1.978, -10.807, -9.119], [-0.028, -7.152, -9.088], [-8.3, 0.029, -9.059], [-2.129, -3.575, -9.046], [-4.179, -7.264, -8.536], [-6.349, -3.548, -8.407], [-2.026, -1.23, -8.098], [-6.407, -8.434, -8.092], [-6.188, -1.018, -8.078], [-1.949, -8.463, -8.052], [-0.19, -4.846, -8.039], [-4.092, -4.726, -7.982], [-6.256, -8.427, -5.5], [0.0, -4.816, -5.5], [-2.085, -8.427, -5.5], [-4.17, -4.816, -5.5], [-6.256, -1.204, -5.5], [-2.085, -1.204, -5.5], [-4.17, -7.223, -4.666], [-6.256, -3.612, -4.666], [0.0, -7.223, -4.666], [-2.085, -3.612, -4.666], [-2.085, -10.835, -4.666], [0.0, 0.0, -4.666], [-4.17, -7.223, -2.112], [-6.256, -3.612, -2.112], [0.0, -7.223, -2.112], [-2.085, -3.612, -2.112], [-2.085, -10.835, -2.112], [0.0, 0.0, -2.112], [-6.256, -8.427, -1.277], [0.0, -4.816, -1.277], [-2.085, -8.427, -1.277], [-4.17, -4.816, -1.277], [-6.256, -1.204, -1.277], [-2.085, -1.204, -1.277], [-6.256, -8.427, 1.277], [0.0, -4.816, 1.277], [-2.085, -8.427, 1.277], [-4.17, -4.816, 1.277], [-6.256, -1.204, 1.277], [-2.085, -1.204, 1.277], [-4.17, -7.223, 2.112], [-6.256, -3.612, 2.112], [0.0, -7.223, 2.112], [-2.085, -3.612, 2.112], [-2.085, -10.835, 2.112], [0.0, 0.0, 2.112], [-4.17, -7.223, 4.666], [-6.256, -3.612, 4.666], [0.0, -7.223, 4.666], [-2.085, -3.612, 4.666], [-2.085, -10.835, 4.666], [0.0, 0.0, 4.666], [-6.256, -8.427, 5.5], [0.0, -4.816, 5.5], [-2.085, -8.427, 5.5], [-4.17, -4.816, 5.5], [-6.256, -1.204, 5.5], [-2.085, -1.204, 5.5], [-6.249, -1.249, 8.024], [-2.078, -1.252, 8.026], [-6.197, -8.406, 8.072], [-2.12, -8.405, 8.072], [-4.164, -4.944, 8.145], [0.01, -4.881, 8.126], [-6.254, -10.826, 8.705], [-4.159, 0.009, 8.701], [-2.102, -3.68, 8.841], [-6.222, -3.668, 8.841], [-4.156, -7.348, 9.328], [0.012, -7.323, 8.986], [0.026, -8.973, 11.292], [-8.215, -0.284, 11.323], [-4.242, -0.281, 11.32], [-2.057, -2.668, 11.361], [-6.229, -2.747, 11.379], [-6.174, -6.718, 11.402], [-2.108, -6.692, 11.396], [-2.059, -0.324, 12.28], [-6.154, -8.977, 12.351], [-2.131, -8.97, 12.343], [0.027, -6.86, 12.41], [0.022, -2.496, 12.458], [-4.14, -2.485, 12.453], [-6.228, -0.395, 12.473], [-2.042, -4.673, 12.534], [-6.256, -4.712, 12.547], [-4.138, -6.829, 12.486], [0.031, -9.033, 13.82], [0.032, -4.7, 13.883], [-4.132, -9.024, 13.828], [-8.31, -0.355, 13.866], [-4.134, -0.357, 13.862], [-4.133, -4.697, 13.892], [-2.051, -2.533, 13.892], [-6.22, -2.548, 13.921], [-2.054, -6.865, 13.89], [-6.215, -6.876, 13.901], [-2.047, -0.363, 15.287], [-6.218, -9.055, 15.285], [-2.045, -9.056, 15.281], [0.031, -6.902, 15.316], [0.029, -2.515, 15.34], [-6.211, -0.396, 15.334], [-4.118, -2.526, 15.333], [-6.215, -4.713, 15.339], [-2.038, -4.701, 15.336], [-4.122, -6.882, 15.331], [-6.209, -2.547, 16.876], [-4.118, -9.078, 16.828], [-8.31, -0.368, 16.841], [-2.044, -2.52, 16.874], [-4.11, -4.707, 16.859], [-6.215, -6.896, 16.804], [0.03, -9.061, 16.8], [-4.121, -0.384, 16.849], [0.032, -4.696, 16.863], [-2.038, -6.889, 16.808], [-6.208, -0.401, 18.337], [-4.11, -6.89, 18.266], [-6.217, -9.067, 18.266], [-2.057, -0.381, 18.329], [-4.12, -2.557, 18.356], [-6.205, -4.693, 18.27], [0.025, -6.88, 18.248], [-2.044, -9.07, 18.298], [0.031, -2.533, 18.333], [-2.051, -4.701, 18.326], [-4.11, -9.083, 19.723], [-4.122, -4.702, 19.797], [-6.226, -6.876, 19.674], [0.021, -9.08, 19.758], [-4.117, -0.402, 19.801], [-6.207, -2.552, 19.812], [0.001, -4.701, 19.766], [-2.037, -6.884, 19.799], [-8.31, -0.396, 19.787], [-2.061, -2.555, 19.843]]}}, {"contact_face": "(110)", "contact_strains_percent": [3.5, -4.7], "area_angstrom2": 105.4, "formula": "Cd49S60V115", "electron_barrier_eV": -0.0, "hole_barrier_eV": 2.17, "interface_energy_J_per_m2": -0.55, "rough_electron_barrier_at_the_opposite_face_eV": 0.1, "k_mesh": [4, 2, 1], "largest_force_eV_per_angstrom": 0.053, "relaxation_settled": true, "thickest_mixed_layer_angstrom": 0.9, "contact_atoms": 115, "contact_atoms_over_3.6_angstrom_from_the_semiconductors": 73, "structure_from_the_learned_potential": {"lattice_angstrom": [[0.0, 7.223, 0.0], [-14.596, -3.612, 0.0], [0.314, -3.441, 39.782]], "species": ["V", "V", "V", "V", "V", "V", "V", "V", "V", "V", "V", "V", "V", "V", "V", "V", "V", "S", "S", "S", "S", "V", "V", "V", "V", "V", "V", "V", "V", "V", "V", "V", "V", "V", "S", "S", "S", "S", "S", "Cd", "Cd", "Cd", "Cd", "Cd", "Cd", "Cd", "S", "S", "S", "S", "S", "S", "S", "Cd", "Cd", "Cd", "Cd", "Cd", "Cd", "Cd", "S", "S", "S", "S", "S", "S", "S", "Cd", "Cd", "Cd", "Cd", "Cd", "Cd", "Cd", "S", "S", "S", "S", "S", "S", "S", "Cd", "Cd", "Cd", "Cd", "Cd", "Cd", "Cd", "S", "S", "S", "S", "S", "S", "S", "Cd", "Cd", "Cd", "Cd", "Cd", "Cd", "Cd", "S", "S", "S", "S", "S", "S", "S", "Cd", "Cd", "Cd", "Cd", "Cd", "Cd", "Cd", "S", "S", "S", "S", "S", "S", "S", "Cd", "Cd", "Cd", "Cd", "Cd", "Cd", "Cd", "S", "S", "S", "S", "S", "S", "S", "S", "S", "V", "V", "V", "V", "V", "V", "V", "V", "V", "V", "V", "V", "V", "V", "V", "V", "V", "V", "V", "V", "V", "V", "V", "V", "V", "V", "V", "V", "V", "V", "V", "V", "V", "V", "V", "V", "V", "V", "V", "V", "V", "V", "V", "V", "V", "V", "V", "V", "V", "V", "V", "V", "V", "V", "V", "V", "V", "V", "V", "V", "V", "V", "V", "V", "V", "V", "V", "V", "V", "V", "V", "V", "V", "V", "V", "V", "V", "V", "V", "V", "V", "V", "V", "V", "V"], "cartesian_positions_angstrom": [[-3.919, 4.41, -16.049], [-9.011, 3.962, -16.064], [-14.051, 3.594, -15.932], [-6.424, 4.305, -15.986], [-1.278, 4.493, -15.893], [-13.267, 1.189, -15.925], [-2.953, 1.97, -15.916], [-9.804, -0.857, -15.968], [-4.769, -0.344, -15.901], [-7.216, -0.503, -15.961], [-12.375, -1.109, -15.905], [-10.697, 1.432, -15.918], [-11.559, 3.776, -15.904], [-0.335, 2.222, -15.843], [-8.073, 1.734, -15.894], [-5.479, 1.98, -15.823], [-2.106, -0.368, -15.787], [-8.19, -1.911, -14.363], [-0.246, 5.824, -14.258], [-3.611, 5.687, -14.19], [-2.008, 2.898, -14.053], [-7.25, 3.167, -13.898], [-9.922, 2.597, -13.865], [-11.48, 0.202, -13.834], [-10.552, -2.189, -13.853], [-14.127, -0.034, -13.76], [-4.522, 3.452, -13.741], [-8.85, 0.338, -13.745], [-13.062, -2.302, -13.66], [-12.513, 2.457, -13.628], [-5.948, 5.766, -13.643], [-3.57, 0.733, -13.614], [-0.914, 0.868, -13.584], [-6.268, 0.99, -13.55], [-8.321, 2.096, -12.171], [-10.246, -0.752, -12.051], [-4.731, 1.971, -11.991], [-14.412, -1.334, -11.899], [-2.097, -0.19, -11.823], [-2.57, 4.344, -11.498], [-10.996, 3.591, -11.425], [-6.208, 4.151, -11.346], [-12.563, 0.733, -11.287], [-7.627, -0.457, -11.273], [-13.998, 3.293, -11.22], [-4.695, -0.581, -11.174], [-2.115, 3.646, -9.06], [-10.421, 3.624, -8.974], [-12.508, 0.046, -8.869], [-6.271, 3.593, -8.891], [-8.305, -0.045, -8.872], [-14.559, -3.608, -8.784], [-4.197, -0.036, -8.768], [-0.035, 2.459, -8.083], [-8.357, 2.38, -8.071], [-10.432, -1.206, -8.063], [-4.146, 2.425, -8.067], [-2.068, 5.991, -8.036], [-12.456, 2.439, -7.984], [-6.268, -1.259, -7.967], [-14.596, -1.204, -5.5], [-10.426, -1.204, -5.5], [-12.511, 2.408, -5.5], [-6.256, -1.204, -5.5], [-8.341, 2.408, -5.5], [-2.085, 6.019, -5.5], [-4.17, 2.408, -5.5], [-12.511, 0.0, -4.666], [-8.341, 0.0, -4.666], [-10.426, 3.612, -4.666], [-4.17, 0.0, -4.666], [-6.256, 3.612, -4.666], [0.0, 0.0, -4.666], [-2.085, 3.612, -4.666], [-12.511, 0.0, -2.112], [-8.341, 0.0, -2.112], [-10.426, 3.612, -2.112], [-4.17, 0.0, -2.112], [-6.256, 3.612, -2.112], [0.0, 0.0, -2.112], [-2.085, 3.612, -2.112], [-14.596, -1.204, -1.277], [-10.426, -1.204, -1.277], [-12.511, 2.408, -1.277], [-6.256, -1.204, -1.277], [-8.341, 2.408, -1.277], [-2.085, 6.019, -1.277], [-4.17, 2.408, -1.277], [-14.596, -1.204, 1.277], [-10.426, -1.204, 1.277], [-12.511, 2.408, 1.277], [-6.256, -1.204, 1.277], [-8.341, 2.408, 1.277], [-2.085, 6.019, 1.277], [-4.17, 2.408, 1.277], [-12.511, 0.0, 2.112], [-8.341, 0.0, 2.112], [-10.426, 3.612, 2.112], [-4.17, 0.0, 2.112], [-6.256, 3.612, 2.112], [0.0, 0.0, 2.112], [-2.085, 3.612, 2.112], [-12.511, 0.0, 4.666], [-8.341, 0.0, 4.666], [-10.426, 3.612, 4.666], [-4.17, 0.0, 4.666], [-6.256, 3.612, 4.666], [0.0, 0.0, 4.666], [-2.085, 3.612, 4.666], [-14.596, -1.204, 5.5], [-10.426, -1.204, 5.5], [-12.511, 2.408, 5.5], [-6.256, -1.204, 5.5], [-8.341, 2.408, 5.5], [-2.085, 6.019, 5.5], [-4.17, 2.408, 5.5], [-8.313, 2.401, 8.011], [-10.41, -1.248, 8.06], [-12.53, 2.383, 8.061], [-4.161, 2.437, 8.072], [-6.216, -1.194, 8.073], [-2.105, 6.034, 8.085], [-14.57, -1.237, 8.099], [-8.335, 0.003, 8.745], [-10.432, 3.554, 8.754], [-2.065, 3.624, 8.829], [-6.249, 3.628, 8.854], [-12.482, -0.035, 8.872], [-4.158, 0.037, 8.936], [-14.59, 3.579, 8.92], [-9.96, 3.39, 11.283], [-8.302, 0.059, 11.327], [-11.646, 0.592, 11.305], [-6.636, 2.86, 11.349], [-0.152, 6.166, 11.406], [-1.819, 3.515, 11.421], [-3.486, 0.864, 11.42], [-13.052, -2.124, 11.393], [-5.107, 5.513, 11.425], [-10.407, 1.698, 12.877], [-7.785, 1.699, 12.933], [-0.118, 2.518, 12.986], [-1.807, -0.096, 13.003], [-5.201, 1.872, 12.996], [-8.591, 4.147, 12.955], [-6.857, -0.689, 12.981], [-13.006, 1.553, 12.979], [-3.482, 4.512, 13.01], [-11.35, 4.091, 12.968], [-9.605, -0.776, 12.996], [-12.187, -0.814, 13.031], [-0.96, 4.828, 13.072], [-2.655, 2.199, 13.08], [-6.01, 4.231, 13.063], [-13.892, -3.389, 13.081], [-4.318, -0.414, 13.11], [-9.542, 2.891, 15.045], [-8.678, 0.512, 15.063], [-7.814, -1.846, 15.109], [-11.268, 0.406, 15.114], [-6.946, 3.005, 15.135], [-10.396, -1.973, 15.11], [-6.092, 0.681, 15.148], [-12.116, 2.729, 15.129], [-13.847, 0.175, 15.174], [-0.958, 1.201, 15.204], [-4.357, 3.232, 15.196], [-1.802, 3.508, 15.211], [-2.643, 5.817, 15.216], [-0.093, 6.109, 15.208], [-12.987, -2.148, 15.184], [-3.51, 0.911, 15.223], [-5.217, 5.56, 15.21], [-7.828, 1.804, 17.276], [-6.964, -0.542, 17.295], [-6.1, 4.333, 17.339], [-10.395, 1.63, 17.268], [-9.542, -0.714, 17.279], [-8.679, 4.148, 17.274], [-12.966, 1.417, 17.335], [-12.114, -0.91, 17.326], [-11.251, 3.972, 17.295], [-0.939, 4.788, 17.394], [-0.088, 2.463, 17.376], [-13.823, 3.752, 17.369], [-3.51, 4.548, 17.39], [-2.66, 2.219, 17.4], [-1.795, -0.108, 17.395], [-5.242, 1.998, 17.346], [-4.375, -0.34, 17.384], [-8.686, 0.565, 19.445], [-7.822, -1.775, 19.474], [-6.967, 3.108, 19.479], [-11.253, 0.343, 19.478], [-10.39, -1.988, 19.48], [-9.536, 2.902, 19.458], [-13.825, 0.105, 19.545], [-12.96, -2.22, 19.528], [-12.099, 2.674, 19.501], [-1.794, 3.487, 19.578], [-0.937, 1.16, 19.566], [-0.071, 6.053, 19.558], [-4.38, 3.3, 19.549], [-3.52, 0.961, 19.556], [-2.644, 5.831, 19.577], [-6.112, 0.767, 19.49], [-5.241, 5.646, 19.522], [-9.552, -0.731, 21.626], [-8.647, 4.186, 21.674], [-7.826, 1.864, 21.6], [-12.121, -0.945, 21.701], [-11.232, 3.954, 21.672], [-10.374, 1.627, 21.649], [-0.093, 2.417, 21.727], [-13.817, 3.707, 21.735], [-12.927, 1.395, 21.689], [-2.658, 2.218, 21.749], [-1.792, -0.151, 21.729], [-0.911, 4.746, 21.762], [-5.277, 2.083, 21.687], [-4.394, -0.315, 21.675], [-3.511, 4.56, 21.744], [-6.971, -0.464, 21.657], [-6.087, 4.455, 21.673]]}, "structure_relaxed_in_r2scan": {"lattice_angstrom": [[0.0, 7.223, 0.0], [-14.596, -3.612, 0.0], [0.304, -3.426, 39.662]], "species": ["V", "V", "V", "V", "V", "V", "V", "V", "V", "V", "V", "V", "V", "V", "V", "V", "V", "S", "S", "S", "S", "V", "V", "V", "V", "V", "V", "V", "V", "V", "V", "V", "V", "V", "S", "S", "S", "S", "S", "Cd", "Cd", "Cd", "Cd", "Cd", "Cd", "Cd", "S", "S", "S", "S", "S", "S", "S", "Cd", "Cd", "Cd", "Cd", "Cd", "Cd", "Cd", "S", "S", "S", "S", "S", "S", "S", "Cd", "Cd", "Cd", "Cd", "Cd", "Cd", "Cd", "S", "S", "S", "S", "S", "S", "S", "Cd", "Cd", "Cd", "Cd", "Cd", "Cd", "Cd", "S", "S", "S", "S", "S", "S", "S", "Cd", "Cd", "Cd", "Cd", "Cd", "Cd", "Cd", "S", "S", "S", "S", "S", "S", "S", "Cd", "Cd", "Cd", "Cd", "Cd", "Cd", "Cd", "S", "S", "S", "S", "S", "S", "S", "Cd", "Cd", "Cd", "Cd", "Cd", "Cd", "Cd", "S", "S", "S", "S", "S", "S", "S", "S", "S", "V", "V", "V", "V", "V", "V", "V", "V", "V", "V", "V", "V", "V", "V", "V", "V", "V", "V", "V", "V", "V", "V", "V", "V", "V", "V", "V", "V", "V", "V", "V", "V", "V", "V", "V", "V", "V", "V", "V", "V", "V", "V", "V", "V", "V", "V", "V", "V", "V", "V", "V", "V", "V", "V", "V", "V", "V", "V", "V", "V", "V", "V", "V", "V", "V", "V", "V", "V", "V", "V", "V", "V", "V", "V", "V", "V", "V", "V", "V", "V", "V", "V", "V", "V", "V"], "cartesian_positions_angstrom": [[-3.918, 4.411, -16.017], [-9.028, 3.946, -16.09], [-14.034, 3.602, -15.928], [-6.434, 4.286, -15.98], [-1.239, 4.468, -15.898], [-13.265, 1.195, -15.914], [-2.948, 1.952, -15.864], [-9.813, -0.848, -15.998], [-4.772, -0.361, -15.888], [-7.227, -0.495, -16.021], [-12.359, -1.114, -15.917], [-10.704, 1.448, -15.942], [-11.558, 3.774, -15.922], [-0.316, 2.202, -15.83], [-8.099, 1.721, -15.929], [-5.503, 1.964, -15.84], [-2.114, -0.392, -15.766], [-8.185, -1.902, -14.409], [-0.244, 5.829, -14.26], [-3.6, 5.69, -14.173], [-1.974, 2.901, -14.044], [-7.275, 3.194, -13.922], [-9.95, 2.598, -13.84], [-11.472, 0.259, -13.841], [-10.569, -2.2, -13.887], [-14.119, 0.007, -13.75], [-4.565, 3.496, -13.703], [-8.855, 0.332, -13.783], [-13.042, -2.25, -13.651], [-12.511, 2.498, -13.635], [-5.927, 5.736, -13.699], [-3.565, 0.702, -13.616], [-0.9, 0.872, -13.578], [-6.273, 1.035, -13.559], [-8.309, 2.083, -12.191], [-10.23, -0.779, -12.073], [-4.691, 1.971, -11.988], [-14.417, -1.311, -11.884], [-2.096, -0.165, -11.807], [-2.594, 4.344, -11.534], [-11.008, 3.556, -11.428], [-6.229, 4.127, -11.368], [-12.568, 0.745, -11.312], [-7.633, -0.492, -11.326], [-14.008, 3.305, -11.239], [-4.71, -0.616, -11.21], [-2.12, 3.644, -9.04], [-10.435, 3.621, -8.958], [-12.502, 0.048, -8.871], [-6.288, 3.598, -8.892], [-8.308, -0.046, -8.895], [-14.561, -3.612, -8.772], [-4.217, -0.045, -8.781], [-0.039, 2.462, -8.109], [-8.364, 2.371, -8.087], [-10.426, -1.202, -8.078], [-4.153, 2.417, -8.096], [-2.081, 5.993, -8.058], [-12.469, 2.431, -7.988], [-6.282, -1.254, -7.973], [-14.596, -1.204, -5.5], [-10.426, -1.204, -5.5], [-12.511, 2.408, -5.5], [-6.256, -1.204, -5.5], [-8.341, 2.408, -5.5], [-2.085, 6.019, -5.5], [-4.17, 2.408, -5.5], [-12.511, 0.0, -4.666], [-8.341, 0.0, -4.666], [-10.426, 3.612, -4.666], [-4.17, 0.0, -4.666], [-6.256, 3.612, -4.666], [0.0, 0.0, -4.666], [-2.085, 3.612, -4.666], [-12.511, 0.0, -2.112], [-8.341, 0.0, -2.112], [-10.426, 3.612, -2.112], [-4.17, 0.0, -2.112], [-6.256, 3.612, -2.112], [0.0, 0.0, -2.112], [-2.085, 3.612, -2.112], [-14.596, -1.204, -1.277], [-10.426, -1.204, -1.277], [-12.511, 2.408, -1.277], [-6.256, -1.204, -1.277], [-8.341, 2.408, -1.277], [-2.085, 6.019, -1.277], [-4.17, 2.408, -1.277], [-14.596, -1.204, 1.277], [-10.426, -1.204, 1.277], [-12.511, 2.408, 1.277], [-6.256, -1.204, 1.277], [-8.341, 2.408, 1.277], [-2.085, 6.019, 1.277], [-4.17, 2.408, 1.277], [-12.511, 0.0, 2.112], [-8.341, 0.0, 2.112], [-10.426, 3.612, 2.112], [-4.17, 0.0, 2.112], [-6.256, 3.612, 2.112], [0.0, 0.0, 2.112], [-2.085, 3.612, 2.112], [-12.511, 0.0, 4.666], [-8.341, 0.0, 4.666], [-10.426, 3.612, 4.666], [-4.17, 0.0, 4.666], [-6.256, 3.612, 4.666], [0.0, 0.0, 4.666], [-2.085, 3.612, 4.666], [-14.596, -1.204, 5.5], [-10.426, -1.204, 5.5], [-12.511, 2.408, 5.5], [-6.256, -1.204, 5.5], [-8.341, 2.408, 5.5], [-2.085, 6.019, 5.5], [-4.17, 2.408, 5.5], [-8.31, 2.405, 8.009], [-10.414, -1.232, 8.048], [-12.532, 2.377, 8.048], [-4.162, 2.413, 8.066], [-6.214, -1.201, 8.063], [-2.094, 6.032, 8.078], [-14.574, -1.24, 8.09], [-8.326, -0.001, 8.779], [-10.436, 3.565, 8.769], [-2.072, 3.617, 8.854], [-6.236, 3.62, 8.901], [-12.493, -0.04, 8.92], [-4.152, 0.009, 8.997], [-14.578, 3.581, 8.974], [-9.983, 3.403, 11.29], [-8.297, 0.081, 11.357], [-11.667, 0.592, 11.326], [-6.669, 2.907, 11.388], [-0.155, 6.181, 11.434], [-1.81, 3.518, 11.442], [-3.495, 0.878, 11.451], [-13.024, -2.14, 11.416], [-5.092, 5.525, 11.452], [-10.41, 1.703, 12.915], [-7.77, 1.701, 12.998], [-0.097, 2.523, 13.066], [-1.807, -0.091, 13.1], [-5.188, 1.896, 13.061], [-8.601, 4.121, 12.981], [-6.84, -0.663, 13.047], [-13.017, 1.552, 13.031], [-3.479, 4.514, 13.093], [-11.348, 4.056, 13.017], [-9.575, -0.787, 13.046], [-12.16, -0.821, 13.067], [-0.963, 4.834, 13.11], [-2.646, 2.208, 13.118], [-6.011, 4.256, 13.113], [-13.881, -3.388, 13.126], [-4.317, -0.399, 13.16], [-9.52, 2.886, 15.063], [-8.69, 0.511, 15.092], [-7.8, -1.859, 15.15], [-11.252, 0.41, 15.123], [-6.955, 3.001, 15.159], [-10.385, -1.955, 15.151], [-6.089, 0.663, 15.193], [-12.1, 2.755, 15.183], [-13.833, 0.189, 15.216], [-0.948, 1.214, 15.266], [-4.357, 3.222, 15.244], [-1.798, 3.514, 15.244], [-2.637, 5.818, 15.291], [-0.075, 6.118, 15.25], [-12.96, -2.126, 15.219], [-3.512, 0.915, 15.266], [-5.222, 5.546, 15.256], [-7.837, 1.773, 17.212], [-6.961, -0.569, 17.278], [-6.118, 4.306, 17.318], [-10.386, 1.649, 17.198], [-9.53, -0.706, 17.233], [-8.661, 4.146, 17.226], [-12.944, 1.443, 17.303], [-12.093, -0.89, 17.28], [-11.222, 4.0, 17.282], [-0.924, 4.809, 17.383], [-0.085, 2.486, 17.349], [-13.802, 3.782, 17.363], [-3.513, 4.535, 17.39], [-2.675, 2.207, 17.38], [-1.786, -0.107, 17.398], [-5.251, 1.961, 17.317], [-4.386, -0.356, 17.387], [-8.71, 0.558, 19.347], [-7.796, -1.775, 19.424], [-6.951, 3.096, 19.398], [-11.269, 0.346, 19.403], [-10.374, -1.986, 19.426], [-9.517, 2.909, 19.372], [-13.824, 0.11, 19.493], [-12.97, -2.222, 19.486], [-12.086, 2.691, 19.452], [-1.799, 3.477, 19.566], [-0.948, 1.163, 19.524], [-0.067, 6.083, 19.557], [-4.37, 3.284, 19.509], [-3.543, 0.942, 19.545], [-2.632, 5.819, 19.577], [-6.115, 0.75, 19.443], [-5.235, 5.645, 19.521], [-9.57, -0.754, 21.511], [-8.645, 4.196, 21.557], [-7.838, 1.869, 21.452], [-12.15, -0.952, 21.589], [-11.24, 3.965, 21.61], [-10.374, 1.632, 21.54], [-0.111, 2.434, 21.624], [-13.824, 3.714, 21.674], [-12.919, 1.4, 21.593], [-2.664, 2.199, 21.676], [-1.807, -0.16, 21.663], [-0.912, 4.751, 21.692], [-5.279, 2.083, 21.605], [-4.388, -0.327, 21.636], [-3.506, 4.549, 21.673], [-6.961, -0.468, 21.574], [-6.069, 4.465, 21.569]]}}, {"contact_face": "(211)", "contact_strains_percent": [-1.1, -6.8], "area_angstrom2": 60.2, "formula": "Cd28S36V56", "electron_barrier_eV": 0.32, "hole_barrier_eV": 1.84, "interface_energy_J_per_m2": -0.64, "rough_electron_barrier_at_the_opposite_face_eV": -0.16, "depth_of_the_deepest_atom_whose_bonding_differs_from_the_bulks_angstrom": 3.4, "k_mesh": [4, 4, 1], "largest_force_eV_per_angstrom": 0.089, "relaxation_settled": true, "thickest_mixed_layer_angstrom": 0.7, "contact_atoms": 56, "contact_atoms_over_3.6_angstrom_from_the_semiconductors": 30, "structure_from_the_learned_potential": {"lattice_angstrom": [[8.341, 0.0, 0.0], [-4.17, 7.223, 0.0], [-3.166, 0.45, 37.779]], "species": ["V", "V", "V", "V", "V", "V", "V", "V", "V", "V", "V", "V", "S", "S", "V", "V", "V", "V", "S", "S", "S", "S", "Cd", "Cd", "Cd", "Cd", "S", "S", "S", "S", "Cd", "Cd", "Cd", "Cd", "S", "S", "S", "S", "Cd", "Cd", "Cd", "Cd", "S", "S", "S", "S", "Cd", "Cd", "Cd", "Cd", "S", "S", "S", "S", "Cd", "Cd", "Cd", "Cd", "S", "S", "S", "S", "Cd", "Cd", "Cd", "Cd", "S", "S", "S", "S", "Cd", "Cd", "Cd", "Cd", "S", "S", "S", "S", "V", "V", "V", "V", "S", "S", "V", "V", "V", "V", "V", "V", "V", "V", "V", "V", "V", "V", "V", "V", "V", "V", "V", "V", "V", "V", "V", "V", "V", "V", "V", "V", "V", "V", "V", "V", "V", "V", "V", "V", "V", "V"], "cartesian_positions_angstrom": [[2.206, 5.927, -16.755], [-4.028, 7.178, -16.706], [0.07, 4.719, -16.614], [2.202, 1.176, -16.553], [-1.981, 3.545, -16.51], [4.301, 2.331, -16.471], [-0.336, 6.938, -15.394], [-0.329, 2.115, -15.288], [-2.421, 5.732, -15.268], [1.786, 3.291, -15.216], [3.856, 4.544, -15.207], [6.005, 0.789, -15.158], [1.32, 5.508, -14.666], [3.809, 6.823, -14.515], [5.692, 3.19, -14.006], [1.417, 0.791, -13.958], [3.628, 1.768, -13.939], [-0.617, 4.429, -13.949], [-1.231, 6.573, -13.237], [0.67, 2.724, -13.153], [3.757, 3.884, -12.938], [5.699, 1.232, -12.806], [0.294, 0.144, -11.477], [-1.876, 3.828, -11.435], [1.902, 4.401, -11.233], [0.623, 6.696, -11.195], [-2.054, 3.642, -8.956], [4.089, 7.19, -8.951], [2.097, 3.538, -8.853], [4.121, 0.034, -8.833], [-0.01, 2.361, -8.038], [4.22, 2.434, -8.035], [-2.149, 6.05, -8.036], [2.012, 5.961, -8.017], [2.085, 6.019, -5.5], [4.17, 2.408, -5.5], [-2.085, 6.019, -5.5], [0.0, 2.408, -5.5], [0.0, 0.0, -4.666], [-2.085, 3.612, -4.666], [4.17, 0.0, -4.666], [2.085, 3.612, -4.666], [0.0, 0.0, -2.112], [-2.085, 3.612, -2.112], [4.17, 0.0, -2.112], [2.085, 3.612, -2.112], [2.085, 6.019, -1.277], [4.17, 2.408, -1.277], [-2.085, 6.019, -1.277], [0.0, 2.408, -1.277], [2.085, 6.019, 1.277], [4.17, 2.408, 1.277], [-2.085, 6.019, 1.277], [0.0, 2.408, 1.277], [0.0, 0.0, 2.112], [-2.085, 3.612, 2.112], [4.17, 0.0, 2.112], [2.085, 3.612, 2.112], [0.0, 0.0, 4.666], [-2.085, 3.612, 4.666], [4.17, 0.0, 4.666], [2.085, 3.612, 4.666], [2.085, 6.019, 5.5], [4.17, 2.408, 5.5], [-2.085, 6.019, 5.5], [0.0, 2.408, 5.5], [-2.159, 6.048, 8.01], [-0.046, 2.407, 8.072], [4.137, 2.363, 8.065], [2.28, 6.105, 8.108], [6.2, 3.648, 8.692], [0.064, 7.095, 8.612], [2.042, 3.696, 8.663], [0.228, 0.169, 9.392], [-0.87, 6.935, 11.055], [1.93, 2.74, 11.16], [4.526, 4.803, 11.264], [6.286, 1.153, 11.343], [1.514, 0.646, 12.093], [3.597, 6.726, 12.093], [3.766, 1.739, 12.137], [5.677, 3.12, 12.19], [-0.722, 4.087, 12.624], [1.687, 5.611, 12.791], [3.357, 4.082, 13.316], [-0.722, 6.392, 13.344], [1.232, 2.917, 13.38], [-0.804, 1.711, 13.416], [-2.889, 5.326, 13.435], [5.46, 0.52, 13.528], [2.941, 1.424, 14.618], [0.871, 0.247, 14.65], [4.998, 2.665, 14.696], [3.004, 6.28, 14.747], [-1.246, 3.833, 14.849], [0.898, 5.032, 14.892], [4.661, 0.026, 16.023], [2.587, 3.617, 15.989], [6.752, 1.232, 16.028], [4.657, 4.843, 15.988], [0.512, 2.413, 16.009], [-1.592, 6.044, 15.994], [4.283, 2.224, 17.288], [2.25, 5.831, 17.332], [6.376, 3.424, 17.332], [4.324, 7.045, 17.295], [0.148, 4.609, 17.359], [2.218, 1.021, 17.288], [3.924, 4.402, 18.619], [6.035, 0.822, 18.6], [-2.336, 5.614, 18.593], [-0.212, 2.016, 18.638], [-0.228, 6.825, 18.564], [1.865, 3.2, 18.636], [3.577, 6.628, 19.901], [5.661, 3.015, 19.924], [1.492, 0.609, 19.898], [-0.575, 4.191, 19.934], [3.569, 1.806, 19.924], [1.506, 5.39, 19.925]]}, "structure_relaxed_in_r2scan": {"lattice_angstrom": [[8.341, 0.0, 0.0], [-4.17, 7.223, 0.0], [-3.13, 0.472, 37.791]], "species": ["V", "V", "V", "V", "V", "V", "V", "V", "V", "V", "V", "V", "S", "S", "V", "V", "V", "V", "S", "S", "S", "S", "Cd", "Cd", "Cd", "Cd", "S", "S", "S", "S", "Cd", "Cd", "Cd", "Cd", "S", "S", "S", "S", "Cd", "Cd", "Cd", "Cd", "S", "S", "S", "S", "Cd", "Cd", "Cd", "Cd", "S", "S", "S", "S", "Cd", "Cd", "Cd", "Cd", "S", "S", "S", "S", "Cd", "Cd", "Cd", "Cd", "S", "S", "S", "S", "Cd", "Cd", "Cd", "Cd", "S", "S", "S", "S", "V", "V", "V", "V", "S", "S", "V", "V", "V", "V", "V", "V", "V", "V", "V", "V", "V", "V", "V", "V", "V", "V", "V", "V", "V", "V", "V", "V", "V", "V", "V", "V", "V", "V", "V", "V", "V", "V", "V", "V", "V", "V"], "cartesian_positions_angstrom": [[2.205, 5.926, -16.776], [-4.052, 7.17, -16.708], [0.056, 4.733, -16.611], [2.184, 1.171, -16.584], [-1.981, 3.527, -16.536], [4.283, 2.336, -16.489], [-0.324, 6.934, -15.423], [-0.319, 2.119, -15.311], [-2.409, 5.73, -15.264], [1.771, 3.287, -15.252], [3.86, 4.525, -15.208], [6.013, 0.786, -15.156], [1.354, 5.51, -14.694], [3.848, 6.814, -14.49], [5.735, 3.2, -14.036], [1.45, 0.811, -13.99], [3.676, 1.75, -13.959], [-0.617, 4.45, -13.97], [-1.193, 6.614, -13.255], [0.646, 2.718, -13.176], [3.771, 3.862, -12.934], [5.792, 1.238, -12.786], [0.26, 0.118, -11.518], [-1.864, 3.884, -11.459], [1.875, 4.377, -11.26], [0.605, 6.697, -11.206], [-2.06, 3.644, -8.949], [4.085, 7.191, -8.944], [2.087, 3.536, -8.837], [4.115, 0.038, -8.814], [-0.02, 2.359, -8.046], [4.215, 2.441, -8.044], [-2.156, 6.053, -8.045], [2.009, 5.963, -8.031], [2.085, 6.019, -5.5], [4.17, 2.408, -5.5], [-2.085, 6.019, -5.5], [0.0, 2.408, -5.5], [0.0, 0.0, -4.666], [-2.085, 3.612, -4.666], [4.17, 0.0, -4.666], [2.085, 3.612, -4.666], [0.0, 0.0, -2.112], [-2.085, 3.612, -2.112], [4.17, 0.0, -2.112], [2.085, 3.612, -2.112], [2.085, 6.019, -1.277], [4.17, 2.408, -1.277], [-2.085, 6.019, -1.277], [0.0, 2.408, -1.277], [2.085, 6.019, 1.277], [4.17, 2.408, 1.277], [-2.085, 6.019, 1.277], [0.0, 2.408, 1.277], [0.0, 0.0, 2.112], [-2.085, 3.612, 2.112], [4.17, 0.0, 2.112], [2.085, 3.612, 2.112], [0.0, 0.0, 4.666], [-2.085, 3.612, 4.666], [4.17, 0.0, 4.666], [2.085, 3.612, 4.666], [2.085, 6.019, 5.5], [4.17, 2.408, 5.5], [-2.085, 6.019, 5.5], [0.0, 2.408, 5.5], [-2.168, 6.043, 7.988], [-0.064, 2.428, 8.065], [4.14, 2.379, 8.044], [2.26, 6.096, 8.085], [6.195, 3.663, 8.831], [0.05, 7.113, 8.614], [2.036, 3.684, 8.694], [0.222, 0.176, 9.407], [-0.92, 6.881, 11.03], [1.975, 2.762, 11.191], [4.539, 4.835, 11.272], [6.24, 1.141, 11.356], [1.492, 0.635, 12.11], [3.599, 6.749, 12.108], [3.777, 1.674, 12.127], [5.652, 3.115, 12.183], [-0.734, 4.064, 12.559], [1.684, 5.594, 12.806], [3.36, 4.069, 13.31], [-0.723, 6.38, 13.34], [1.224, 2.907, 13.396], [-0.809, 1.71, 13.403], [-2.893, 5.316, 13.431], [5.454, 0.507, 13.567], [2.943, 1.426, 14.628], [0.873, 0.235, 14.662], [5.011, 2.665, 14.706], [3.019, 6.271, 14.727], [-1.233, 3.842, 14.817], [0.901, 5.028, 14.906], [4.66, 0.023, 16.037], [2.585, 3.618, 16.006], [6.747, 1.24, 16.01], [4.665, 4.852, 15.981], [0.508, 2.424, 16.025], [-1.586, 6.044, 15.99], [4.29, 2.229, 17.276], [2.274, 5.841, 17.343], [6.374, 3.44, 17.321], [4.328, 7.057, 17.288], [0.145, 4.621, 17.35], [2.21, 1.016, 17.276], [3.939, 4.418, 18.634], [6.04, 0.838, 18.598], [-2.336, 5.632, 18.589], [-0.215, 2.047, 18.654], [-0.203, 6.839, 18.57], [1.888, 3.225, 18.653], [3.595, 6.636, 19.907], [5.661, 3.04, 19.926], [1.506, 0.633, 19.895], [-0.554, 4.226, 19.909], [3.578, 1.813, 19.907], [1.528, 5.418, 19.942]]}}, {"contact_face": "(110)", "contact_strains_percent": [3.8, -1.1], "area_angstrom2": 90.4, "formula": "Cd41S50V98", "electron_barrier_eV": -0.04, "hole_barrier_eV": 2.2, "interface_energy_J_per_m2": -0.46, "rough_electron_barrier_at_the_opposite_face_eV": -0.03, "k_mesh": [4, 4, 1], "largest_force_eV_per_angstrom": 0.047, "relaxation_settled": true, "thickest_mixed_layer_angstrom": 0.6, "contact_atoms": 98, "contact_atoms_over_3.6_angstrom_from_the_semiconductors": 66, "structure_from_the_learned_potential": {"lattice_angstrom": [[-8.341, 0.0, 0.0], [2.085, -10.835, 0.0], [0.406, -3.281, 39.265]], "species": ["V", "V", "V", "V", "V", "V", "V", "V", "V", "V", "V", "V", "V", "V", "V", "V", "V", "V", "V", "V", "V", "V", "V", "V", "V", "V", "V", "V", "S", "S", "S", "S", "S", "S", "V", "Cd", "Cd", "Cd", "Cd", "Cd", "S", "S", "S", "S", "S", "S", "Cd", "Cd", "Cd", "Cd", "Cd", "Cd", "S", "S", "S", "S", "S", "S", "Cd", "Cd", "Cd", "Cd", "Cd", "Cd", "S", "S", "S", "S", "S", "S", "Cd", "Cd", "Cd", "Cd", "Cd", "Cd", "S", "S", "S", "S", "S", "S", "Cd", "Cd", "Cd", "Cd", "Cd", "Cd", "S", "S", "S", "S", "S", "S", "Cd", "Cd", "Cd", "Cd", "Cd", "Cd", "S", "S", "S", "S", "S", "S", "Cd", "Cd", "Cd", "Cd", "Cd", "Cd", "S", "S", "S", "S", "S", "S", "S", "V", "V", "V", "V", "V", "V", "V", "V", "V", "V", "V", "V", "V", "S", "V", "V", "V", "V", "V", "V", "V", "V", "V", "V", "V", "V", "V", "V", "V", "V", "V", "V", "V", "V", "V", "V", "V", "V", "V", "V", "V", "V", "V", "V", "V", "V", "V", "V", "V", "V", "V", "V", "V", "V", "V", "V", "V", "V", "V", "V", "V", "V", "V", "V", "V", "V", "V", "V", "V", "V"], "cartesian_positions_angstrom": [[-5.276, -9.408, -15.827], [0.947, -7.888, -15.792], [-5.3, -6.298, -15.798], [-3.199, -7.895, -15.785], [-3.207, -4.754, -15.773], [-1.126, -0.14, -15.769], [-7.391, -4.752, -15.767], [-7.363, -1.714, -15.76], [-1.137, -6.323, -15.77], [-1.134, -9.415, -15.72], [-3.211, -1.664, -15.696], [-1.134, -3.218, -15.696], [-5.283, -3.207, -15.689], [-5.264, -0.139, -15.693], [0.89, -6.296, -13.826], [-3.203, -6.364, -13.798], [-7.322, -0.126, -13.785], [-5.303, -7.803, -13.722], [1.022, -9.42, -13.711], [-5.282, -4.762, -13.648], [-7.397, -3.292, -13.638], [-3.195, -3.176, -13.619], [-1.125, -7.873, -13.641], [-1.145, -4.858, -13.617], [-1.078, -1.662, -13.61], [-3.247, -9.37, -13.574], [-3.197, -0.082, -13.569], [-5.298, -1.671, -13.526], [-5.433, -9.398, -12.102], [-3.201, -4.886, -12.081], [-7.477, -1.618, -12.031], [-5.997, -6.316, -12.04], [-0.494, -9.293, -11.895], [-2.762, -1.65, -11.872], [-0.906, -0.067, -11.651], [-3.368, -7.613, -11.28], [-0.244, -6.522, -11.263], [-5.607, -3.572, -11.213], [-2.852, -10.802, -11.17], [-0.859, -3.692, -11.128], [1.856, -10.826, -9.133], [-4.12, -7.254, -8.912], [0.018, -7.197, -8.863], [-1.907, -3.573, -8.83], [-6.102, -3.583, -8.803], [-4.365, -0.008, -8.763], [-6.243, -8.503, -8.089], [-3.983, -4.85, -8.039], [-6.555, -1.148, -8.032], [-2.189, -1.169, -8.034], [-2.047, -8.417, -8.004], [0.149, -4.829, -7.979], [-6.256, -8.427, -5.5], [0.0, -4.816, -5.5], [-2.085, -8.427, -5.5], [-4.17, -4.816, -5.5], [-6.256, -1.204, -5.5], [-2.085, -1.204, -5.5], [-4.17, -7.223, -4.666], [-6.256, -3.612, -4.666], [0.0, -7.223, -4.666], [-2.085, -3.612, -4.666], [-2.085, -10.835, -4.666], [0.0, 0.0, -4.666], [-4.17, -7.223, -2.112], [-6.256, -3.612, -2.112], [0.0, -7.223, -2.112], [-2.085, -3.612, -2.112], [-2.085, -10.835, -2.112], [0.0, 0.0, -2.112], [-6.256, -8.427, -1.277], [0.0, -4.816, -1.277], [-2.085, -8.427, -1.277], [-4.17, -4.816, -1.277], [-6.256, -1.204, -1.277], [-2.085, -1.204, -1.277], [-6.256, -8.427, 1.277], [0.0, -4.816, 1.277], [-2.085, -8.427, 1.277], [-4.17, -4.816, 1.277], [-6.256, -1.204, 1.277], [-2.085, -1.204, 1.277], [-4.17, -7.223, 2.112], [-6.256, -3.612, 2.112], [0.0, -7.223, 2.112], [-2.085, -3.612, 2.112], [-2.085, -10.835, 2.112], [0.0, 0.0, 2.112], [-4.17, -7.223, 4.666], [-6.256, -3.612, 4.666], [0.0, -7.223, 4.666], [-2.085, -3.612, 4.666], [-2.085, -10.835, 4.666], [0.0, 0.0, 4.666], [-6.256, -8.427, 5.5], [0.0, -4.816, 5.5], [-2.085, -8.427, 5.5], [-4.17, -4.816, 5.5], [-6.256, -1.204, 5.5], [-2.085, -1.204, 5.5], [-3.967, -4.832, 8.022], [-6.288, -1.217, 8.043], [0.23, -4.775, 8.062], [-2.187, -1.197, 8.066], [-2.162, -8.398, 8.098], [-6.336, -8.436, 8.103], [-0.063, -0.043, 8.76], [-5.994, -3.582, 8.864], [-4.259, -7.199, 8.834], [-1.899, -3.603, 8.799], [-0.07, -7.176, 8.857], [-2.146, -10.796, 8.897], [-4.632, -3.426, 11.209], [-1.183, -3.347, 11.262], [-0.106, -0.317, 11.325], [-0.619, -6.453, 11.348], [-4.871, -6.7, 11.359], [-5.182, -0.317, 11.362], [-0.592, -9.494, 11.354], [-2.874, -3.392, 12.849], [-2.788, -6.437, 12.888], [-4.937, -4.953, 12.901], [-6.968, -6.558, 12.922], [-2.828, -0.355, 12.898], [1.34, -9.599, 12.933], [-0.67, -1.855, 12.943], [-0.678, -4.855, 12.942], [-4.965, -1.935, 12.948], [-6.9, -0.128, 12.99], [-2.711, -9.568, 12.982], [-0.702, -7.99, 13.028], [-4.87, -8.13, 13.113], [-6.992, -3.45, 13.438], [-2.809, -4.943, 14.982], [-2.815, -1.883, 14.994], [-0.712, -0.312, 15.006], [-4.906, -3.435, 15.034], [-0.717, -3.391, 15.037], [-4.884, -6.508, 15.049], [-4.885, -0.316, 15.044], [1.363, -8.057, 15.058], [-2.781, -8.014, 15.048], [-0.716, -6.463, 15.072], [-0.712, -9.636, 15.072], [-6.975, -1.808, 15.123], [-6.977, -5.034, 15.134], [-4.874, -9.593, 15.134], [-4.878, -8.048, 17.188], [-0.724, -8.053, 17.178], [1.35, -9.61, 17.172], [-6.971, -0.308, 17.198], [-2.78, -9.604, 17.183], [-2.805, -0.331, 17.158], [-0.733, -1.867, 17.147], [-6.975, -3.42, 17.203], [-4.878, -1.872, 17.154], [-2.81, -3.418, 17.147], [-0.734, -4.947, 17.17], [-6.976, -6.529, 17.209], [-4.876, -4.958, 17.162], [-2.799, -6.501, 17.163], [-4.888, -9.602, 19.275], [-0.717, -9.603, 19.278], [-0.726, -0.326, 19.282], [-6.972, -1.875, 19.281], [-4.88, -0.324, 19.284], [-2.804, -1.872, 19.272], [-0.726, -3.417, 19.282], [-6.97, -4.957, 19.302], [-4.88, -3.416, 19.286], [-2.806, -4.96, 19.288], [-0.724, -6.503, 19.293], [1.365, -8.055, 19.302], [-4.88, -6.503, 19.293], [-2.8, -8.052, 19.293], [-6.973, -0.315, 21.368], [-2.805, -0.324, 21.384], [-0.725, -1.877, 21.39], [-6.961, -3.422, 21.391], [-4.876, -1.876, 21.402], [-2.809, -3.414, 21.423], [-0.727, -4.962, 21.419], [-6.974, -6.501, 21.422], [-4.873, -4.966, 21.429], [-2.801, -6.502, 21.423], [-0.726, -8.043, 21.395], [1.358, -9.601, 21.385], [-4.883, -8.041, 21.4], [-2.799, -9.601, 21.38]]}, "structure_relaxed_in_r2scan": {"lattice_angstrom": [[-8.341, 0.0, 0.0], [2.085, -10.835, 0.0], [0.401, -3.263, 39.109]], "species": ["V", "V", "V", "V", "V", "V", "V", "V", "V", "V", "V", "V", "V", "V", "V", "V", "V", "V", "V", "V", "V", "V", "V", "V", "V", "V", "V", "V", "S", "S", "S", "S", "S", "S", "V", "Cd", "Cd", "Cd", "Cd", "Cd", "S", "S", "S", "S", "S", "S", "Cd", "Cd", "Cd", "Cd", "Cd", "Cd", "S", "S", "S", "S", "S", "S", "Cd", "Cd", "Cd", "Cd", "Cd", "Cd", "S", "S", "S", "S", "S", "S", "Cd", "Cd", "Cd", "Cd", "Cd", "Cd", "S", "S", "S", "S", "S", "S", "Cd", "Cd", "Cd", "Cd", "Cd", "Cd", "S", "S", "S", "S", "S", "S", "Cd", "Cd", "Cd", "Cd", "Cd", "Cd", "S", "S", "S", "S", "S", "S", "Cd", "Cd", "Cd", "Cd", "Cd", "Cd", "S", "S", "S", "S", "S", "S", "S", "V", "V", "V", "V", "V", "V", "V", "V", "V", "V", "V", "V", "V", "S", "V", "V", "V", "V", "V", "V", "V", "V", "V", "V", "V", "V", "V", "V", "V", "V", "V", "V", "V", "V", "V", "V", "V", "V", "V", "V", "V", "V", "V", "V", "V", "V", "V", "V", "V", "V", "V", "V", "V", "V", "V", "V", "V", "V", "V", "V", "V", "V", "V", "V", "V", "V", "V", "V", "V", "V"], "cartesian_positions_angstrom": [[-5.268, -9.418, -15.837], [0.945, -7.897, -15.8], [-5.295, -6.309, -15.814], [-3.198, -7.906, -15.804], [-3.214, -4.774, -15.792], [-1.118, -0.157, -15.773], [-7.393, -4.741, -15.771], [-7.35, -1.708, -15.766], [-1.14, -6.328, -15.78], [-1.122, -9.44, -15.721], [-3.215, -1.677, -15.703], [-1.14, -3.214, -15.705], [-5.277, -3.222, -15.695], [-5.257, -0.144, -15.711], [0.898, -6.27, -13.822], [-3.195, -6.411, -13.839], [-7.305, -0.13, -13.813], [-5.309, -7.788, -13.757], [1.04, -9.4, -13.746], [-5.258, -4.778, -13.695], [-7.41, -3.304, -13.681], [-3.214, -3.185, -13.667], [-1.104, -7.871, -13.716], [-1.126, -4.881, -13.675], [-1.072, -1.682, -13.656], [-3.252, -9.366, -13.578], [-3.231, -0.089, -13.628], [-5.291, -1.688, -13.519], [-5.427, -9.398, -12.121], [-3.151, -4.924, -12.122], [-7.474, -1.631, -12.049], [-5.982, -6.304, -12.024], [-0.493, -9.268, -11.945], [-2.772, -1.656, -11.912], [-0.945, -0.076, -11.72], [-3.383, -7.599, -11.289], [-0.261, -6.504, -11.29], [-5.559, -3.568, -11.253], [-2.836, -10.788, -11.196], [-0.835, -3.664, -11.19], [1.861, -10.824, -9.139], [-4.115, -7.24, -8.884], [0.007, -7.195, -8.858], [-1.916, -3.574, -8.849], [-6.114, -3.586, -8.816], [-4.369, -0.012, -8.756], [-6.243, -8.494, -8.12], [-3.994, -4.83, -8.055], [-6.55, -1.156, -8.05], [-2.185, -1.17, -8.057], [-2.051, -8.422, -8.013], [0.13, -4.823, -7.998], [-6.256, -8.427, -5.5], [0.0, -4.816, -5.5], [-2.085, -8.427, -5.5], [-4.17, -4.816, -5.5], [-6.256, -1.204, -5.5], [-2.085, -1.204, -5.5], [-4.17, -7.223, -4.666], [-6.256, -3.612, -4.666], [0.0, -7.223, -4.666], [-2.085, -3.612, -4.666], [-2.085, -10.835, -4.666], [0.0, 0.0, -4.666], [-4.17, -7.223, -2.112], [-6.256, -3.612, -2.112], [0.0, -7.223, -2.112], [-2.085, -3.612, -2.112], [-2.085, -10.835, -2.112], [0.0, 0.0, -2.112], [-6.256, -8.427, -1.277], [0.0, -4.816, -1.277], [-2.085, -8.427, -1.277], [-4.17, -4.816, -1.277], [-6.256, -1.204, -1.277], [-2.085, -1.204, -1.277], [-6.256, -8.427, 1.277], [0.0, -4.816, 1.277], [-2.085, -8.427, 1.277], [-4.17, -4.816, 1.277], [-6.256, -1.204, 1.277], [-2.085, -1.204, 1.277], [-4.17, -7.223, 2.112], [-6.256, -3.612, 2.112], [0.0, -7.223, 2.112], [-2.085, -3.612, 2.112], [-2.085, -10.835, 2.112], [0.0, 0.0, 2.112], [-4.17, -7.223, 4.666], [-6.256, -3.612, 4.666], [0.0, -7.223, 4.666], [-2.085, -3.612, 4.666], [-2.085, -10.835, 4.666], [0.0, 0.0, 4.666], [-6.256, -8.427, 5.5], [0.0, -4.816, 5.5], [-2.085, -8.427, 5.5], [-4.17, -4.816, 5.5], [-6.256, -1.204, 5.5], [-2.085, -1.204, 5.5], [-3.987, -4.84, 8.013], [-6.289, -1.211, 8.04], [0.215, -4.768, 8.057], [-2.196, -1.189, 8.055], [-2.172, -8.405, 8.093], [-6.352, -8.427, 8.087], [-0.07, -0.032, 8.79], [-6.008, -3.581, 8.925], [-4.269, -7.206, 8.888], [-1.929, -3.602, 8.84], [-0.088, -7.172, 8.906], [-2.153, -10.798, 8.97], [-4.6, -3.441, 11.216], [-1.215, -3.344, 11.293], [-0.055, -0.349, 11.335], [-0.579, -6.46, 11.38], [-4.855, -6.701, 11.392], [-5.119, -0.349, 11.441], [-0.554, -9.53, 11.427], [-2.884, -3.442, 12.937], [-2.777, -6.424, 12.903], [-4.934, -4.954, 12.949], [-6.948, -6.665, 12.963], [-2.853, -0.405, 12.962], [1.371, -9.631, 12.979], [-0.707, -1.851, 12.97], [-0.69, -4.85, 12.987], [-4.958, -1.999, 13.006], [-6.891, -0.122, 13.015], [-2.718, -9.552, 13.061], [-0.693, -7.994, 13.091], [-4.835, -8.138, 13.153], [-6.994, -3.415, 13.5], [-2.815, -4.951, 15.045], [-2.828, -1.882, 15.052], [-0.717, -0.317, 15.045], [-4.924, -3.438, 15.085], [-0.725, -3.391, 15.081], [-4.88, -6.505, 15.08], [-4.884, -0.318, 15.11], [1.372, -8.05, 15.066], [-2.772, -8.027, 15.072], [-0.71, -6.456, 15.102], [-0.701, -9.643, 15.091], [-6.983, -1.793, 15.173], [-6.982, -5.041, 15.165], [-4.874, -9.602, 15.161], [-4.876, -8.062, 17.14], [-0.723, -8.046, 17.128], [1.348, -9.592, 17.117], [-6.977, -0.311, 17.18], [-2.775, -9.605, 17.165], [-2.804, -0.329, 17.119], [-0.751, -1.863, 17.126], [-6.987, -3.401, 17.208], [-4.878, -1.869, 17.151], [-2.817, -3.415, 17.116], [-0.738, -4.944, 17.164], [-6.982, -6.516, 17.197], [-4.884, -4.961, 17.145], [-2.796, -6.5, 17.115], [-4.897, -9.6, 19.202], [-0.718, -9.579, 19.199], [-0.748, -0.312, 19.199], [-6.974, -1.868, 19.219], [-4.87, -0.313, 19.217], [-2.815, -1.873, 19.214], [-0.749, -3.416, 19.241], [-6.962, -4.94, 19.247], [-4.875, -3.406, 19.235], [-2.818, -4.966, 19.211], [-0.737, -6.492, 19.224], [1.357, -8.047, 19.233], [-4.873, -6.531, 19.207], [-2.796, -8.068, 19.212], [-6.986, -0.313, 21.257], [-2.795, -0.308, 21.282], [-0.738, -1.878, 21.281], [-6.957, -3.422, 21.278], [-4.862, -1.859, 21.294], [-2.81, -3.423, 21.324], [-0.733, -4.953, 21.322], [-6.978, -6.484, 21.326], [-4.867, -4.979, 21.324], [-2.802, -6.511, 21.301], [-0.735, -8.022, 21.278], [1.343, -9.584, 21.257], [-4.896, -8.034, 21.292], [-2.797, -9.594, 21.289]]}}], "notes_on_the_results": {"notes": ["in cells 1, 2, 3 and 4 the two interfaces together are rich in the semiconductor's anions, as the search could choose among a face's endings and add atoms; a real contact with fewer to draw on could have another barrier", "at electron barriers under 0.18 eV the Fermi level is inside r²SCAN's own conduction band, whose electrons may hold the barrier up", "a negative interface energy may mean that the two crystals gain by reacting, or may come from where a free chemical potential was put in its range. The barrier is that of the arrangements found, and another search could give a different one", "the search could add or remove atoms at the chemical potentials given, as if from a reservoir, and the interface energy includes what that gained; had the two crystals been their only source, with pure elements left over, the same cells would give 0.17 J/m², or less if those elements reacted in turn", "the calculated gap is 0.2 to 0.4 eV narrower than the measured one"]}, "run_times": ["structure search with the learned potential PET-MAD, 5 runs (120 to 224 atoms): 860 to 1,206 s each on 16 vCPUs (AMD EPYC).", "r²SCAN relaxation in our DFT code, 3 runs (120 to 189 atoms): 122 to 557 s each on 16 vCPUs (AMD EPYC, Intel Xeon).", "r²SCAN single point in our DFT code (181 atoms): 773 s on 60 vCPUs (AMD EPYC).", "r²SCAN relaxation in our DFT code (224 atoms): 550 s on 60 vCPUs (AMD EPYC).", "r²SCAN single point in our DFT code, 2 runs (189 to 224 atoms): 443 to 639 s each on 60 vCPUs (AMD EPYC).", "r²SCAN single point in our DFT code (120 atoms): 409 s on 16 vCPUs (Intel Xeon)."]}